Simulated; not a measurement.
{"formula": "C10H8Br2CuN2", "space_group": "C2/c", "property": "band gap and magnetic moments under pressure", "method": {"name": "r²SCAN+rVV10, from cells of slightly less and more volume with the shape and atoms relaxed, at 0 K", "program": "dft", "known_error": "In our tests of r²SCAN on nine mostly stiff crystals without moments, the gap's dE/d ln V was on average 1.0 eV from the measured one and its dE/dP 7 meV per GPa, though a soft crystal's error per GPa can be many times that, and those tests say nothing of a magnet's slopes."}, "notes": ["Its molecules, chains or layers are only weakly bound to one another, so the modulus, and any slope per GPa, is rough.", "The remaining notes are on the crystal's structure and ground state.", "r²SCAN binds monovalent Cu in halides too weakly against divalent Cu and the metal, by 0.3 to 0.5 eV for each Cu atom in our tests against measurement. So it makes the real CuCl, CuBr and CuI unstable, and halides with less Cu too stable.", "Without a U, the gap in r²SCAN+rVV10 of a compound with moments on an open d shell can be several times too narrow.", "r²SCAN+rVV10 can choose the wrong magnetic order, or give one to a crystal that really has none."], "caution": "Some of these results are doubtful; see the notes after them.", "values": {"gap_slope_with_pressure_meV_per_GPa": -16.1, "gap_slope_with_log_volume_eV": 0.24, "least_direct_gap_slope_with_log_volume_eV": 0.8, "log_moment_slope_with_log_volume": 0.03, "hydrostatic_bulk_modulus_GPa": 14.7}, "structure": {"cell": {"a": 16.248, "b": 9.267, "c": 7.33, "beta": 109.12}, "sites": [["N", "8f", 0.0736, 0.2414, 0.3945], ["H", "8f", 0.06, 0.3963, 0.8512], ["H", "8f", 0.1699, 0.1247, 0.5888], ["H", "8f", 0.2005, 0.4137, 0.1137], ["H", "8f", 0.257, 0.3422, 0.7422], ["Cu", "4e", 0, 0.0754, 0.25], ["C", "8f", 0.0415, 0.3728, 0.3288], ["C", "8f", 0.0857, 0.4987, 0.4062], ["C", "8f", 0.1484, 0.2329, 0.5406], ["C", "8f", 0.1645, 0.489, 0.5546], ["C", "8f", 0.1962, 0.354, 0.6244], ["Br", "8f", 0.0948, 0.1093, 0.9435]], "relaxed_in": "r²SCAN+rVV10", "starting_structure": "a measured one from the Crystallography Open Database"}, "ground_state": {"method": "r²SCAN+rVV10", "program": "dft", "energy_above_hull_meV_per_atom": 244, "band_gap_eV": 1.25, "magnetic_order": "ferromagnetic", "kind_of_order_is_decided_in_this_method": false}, "notes_on_the_results": {"notes": ["With 2% less and more volume (steps of 0.02 in ln V), and the shape and atoms relaxed, in the same magnetic order, the pressure changes by +0.32 and −0.27 GPa, which is a bulk modulus of 14.7 GPa. Each 1% of volume changes a by 0.61%, b by 0.18% and c by 0.34%, and the angles too.", "The r²SCAN+rVV10 gap changes by −5 meV when squeezed and by +4 meV when stretched, so dE/d ln V is 0.24 eV and dE/dP is −16.1 meV per GPa.", "The least direct gap changes by −16 meV when squeezed and by +16 meV when stretched, so its dE/d ln V is 0.80 eV and its dE/dP is −54.3 meV per GPa.", "The integral of the spin density's size, which is 0.05 μB per atom, changes by −0.06% when squeezed and by +0.06% when stretched, so d ln m/d ln V is 0.03. The net moment doesn't change.", "Its elastic constants didn't settle whether the structure is mechanically stable, and these results are for it with its symmetry kept.", "A slope of under 1 eV in the volume is within the method's error, so even its sign is unsure.", "The remaining notes are on the crystal's structure and ground state.", "The magnetic order is undecided, since the lowest states are too close to rank with confidence.", "The gap depends on the order: in r²SCAN+rVV10 and on the same k-points, another state, with opposed spins and no net moment, has a gap that is 0.11 eV wider."]}, "run_times": {"this_property": ["r²SCAN+rVV10 relaxation in a fixed cell, 9 runs (46 atoms, 75 k-points, spin-polarised): from 31 s (1 step) to 3.9 min (8 steps) on 16 vCPUs, summing to 14 min.", "r²SCAN+rVV10 single point with band energies, 3 runs (46 atoms, 75 k-points, bands at 36 k-points, spin-polarised): 27 to 67 s each on 16 vCPUs, summing to 2.7 min.", "Together these used 4.4 vCPU-hours."]}}